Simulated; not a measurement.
{"formula": "HgGa4As4S", "space_group": "R3m", "property": "piezoelectric response", "method": {"name": "r²SCAN, from the Berry phases and stresses of strained cells, the Born charges and the vibrations at Γ, at 0 K", "program": "dft", "known_error": "In our tests of r²SCAN on three crystals like wurtzite, d₃₃ was 2 to 20% from the measured one, and a soft crystal's coefficients, or those whose electrons' and atoms' parts largely cancel, can be much further off."}, "notes": ["The coefficients are the independent ones of one domain, in Voigt's notation, with x along a and y in the plane of a and b. e is for a held strain, and d for a free crystal.", "The values leave out spin–orbit coupling."], "caution": "Some of these results are doubtful; see the notes after them.", "values": {"largest_longitudinal_e_C_per_m2": 0.2, "largest_longitudinal_d_pC_per_N": 1.8, "largest_shear_d_pC_per_N": 2.9, "size_of_hydrostatic_d_pC_per_N": 1.6, "largest_longitudinal_g_mV_m_per_N": 13.0, "largest_thickness_coupling_k2_percent": 0.2, "largest_shear_thickness_coupling_k2_percent": 0.3, "largest_clamped_film_e31f_C_per_m2": 0.13, "largest_harvesting_figure_GPa": 0.1, "e_C_per_m2": {"e15": 0.1, "e22": 0.11, "e31": 0.13, "e33": 0.06}, "d_pC_per_N": {"d15": 2.1, "d22": 1.0, "d31": 0.8, "d33": 0.0}, "elastic_constants_GPa": {"C11": 127, "C12": 39.7, "C13": 35.9, "C33": 149, "C44": 35.1, "C14": -11.7}}, "structure": {"cell": {"a": 4.024, "c": 49.834}, "sites": [["Hg", "3a", 0, 0, 0], ["Ga", "3a", 0, 0, 0.1982], ["Ga", "3a", 0, 0, 0.4004], ["Ga", "3a", 0, 0, 0.5968], ["Ga", "3a", 0, 0, 0.7993], ["As", "3a", 0, 0, 0.0511], ["As", "3a", 0, 0, 0.2475], ["As", "3a", 0, 0, 0.4497], ["As", "3a", 0, 0, 0.8486], ["S", "3a", 0, 0, 0.6426]], "relaxed_in": "r²SCAN", "starting_structure": "a calculated one, made by putting other elements into a structure from the Materials Project or the Crystallography Open Database and relaxing it with the learned potential PET-OMat"}, "ground_state": {"method": "r²SCAN", "program": "dft", "energy_above_hull_meV_per_atom": 13, "magnetic_order": "none"}, "notes_on_the_results": {"notes": ["The longitudinal e is largest in size along (x, y, z) = (0.00, 0.88, 0.48), at +0.20 C/m². Of that, +0.92 comes from the electrons with the atoms held, and −0.72 from the atoms' shifts, to which the vibration at 262 cm⁻¹ (51% Ga and 49% As, by kinetic energy) gives −0.43.", "A plate's most nearly longitudinal thickness vibration has a coupling k² of up to 0.2%, with the plate's normal along (x, y, z) = (0.00, 0.86, 0.50). Along it, the static permittivity with the cell held is 15.2, and the stiffness against stretching is 136 GPa. A shear thickness vibration's k² is up to 0.3%, with the normal along a. Its motion is along (x, y, z) = (0.00, 0.82, −0.57), with an e of 0.15 C/m² in size and a stiffness at zero field of 51.9 GPa. The static permittivity along that normal is 15.4.", "In a film that its substrate holds in the plane, the transverse coefficient e₃₁,f, which is the charge on its faces for a stretch in the plane, is up to 0.13 C/m² in size, with the film's normal along (x, y, z) = (0.00, −0.79, 0.61). With that normal, e₃₁,f is +0.13 C/m² for a stretch along (x, y, z) = (1.00, 0.00, 0.00), against −0.10 for one across that. Of the +0.13, +0.82 comes from the electrons with the atoms held, and −0.69 from the atoms' shifts. The harvesting figure e₃₁,f²/ε is up to 0.1 GPa, with the normal along (x, y, z) = (0.00, −0.78, 0.63), where the film's relative permittivity is 15.0.", "In size, the largest longitudinal d is 1.8 pC/N, along (x, y, z) = (0.00, 0.89, 0.45). The largest voltage coefficient g of a plate with electrodes on its faces, which is d over the free crystal's permittivity, both along its normal, is 13.0 mV m/N, along (x, y, z) = (0.00, 0.89, 0.46). The largest shear coefficient of any cut is 2.9 pC/N in size, with the field along a, and the shear in a plane that contains the field. The hydrostatic coefficient, which is the polarisation that an equal pressure on all sides gives, is 1.6 pC/N in size. For a field along the polar axis, in whichever sense gives the larger result, the least of the three principal strain coefficients is 0.0 pC/N. That is no further from zero than its error of 0.8 pC/N, so its sign isn't settled.", "The electrons' and the atoms' parts largely cancel, so e and the figures that follow from it are rough.", "The remaining notes are on the crystal's structure and ground state.", "Without spin–orbit coupling, a narrow gap in r²SCAN of a compound of Sb, Te, Hg or Tl can be too wide as well as too narrow."]}, "run_times": {"this_property": ["r²SCAN DFPT Γ-point phonons, permittivity and Born charges with their ground state (10 atoms, 196 k-points, 196-point k-mesh for the density and further k-points of its own for the field's response): 2.8 min on 16 vCPUs (AMD EPYC).", "r²SCAN single point with Berry-phase polarisation, 5 runs (10 atoms, 11×11×11 k-mesh): 96 s to 4.0 min each on 16 vCPUs (AMD EPYC), summing to 15 min.", "Together these used 4.7 vCPU-hours."]}}